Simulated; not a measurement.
{"formula": "Tl2Bi2US6", "space_group": "C2/m", "property": "orbital make-up of the electronic states", "method": {"name": "r²SCAN+rVV10, with Löwdin's projections of the states", "program": "our DFT code", "known_error": "In our tests on 61 crystals, our DFT code and VASP agreed within 0.05 eV on a centre and 1 point on a share nine times in ten, but another choice of orbitals often changes a share by 10 to 60% of itself, and typically moves a centre by 0.1 eV, or by 0.3 for an early metal's d and 0.7 for a metal's p."}, "notes": ["Our DFT code projects the states on free atoms' orbitals, made orthogonal by Löwdin's method, and our own script averages over energy, so counts and shares are approximate.", "A shell's centre is the mean energy of the middle 80% of its filled states, over all its element's atoms, and its marks are the means around their 10% and 90% points. Its count includes its share of the bonds, so a formally empty shell has one too.", "Energies are from the valence-band top, and states are counted down to −12 eV, or −17 for Tl 6s, Tl 6p, Bi 6s, Bi 6p, U 6d and S 3p. A shell may have gaps between its marks, so its centre is a mean and needn't be a level. Weight in a distant band can pull a mark far out, and the centre too.", "In reality the 5f states of U are much changed by spin–orbit coupling and by correlation, which are left out, so their figures are only a rough guide.", "The shares of the highest filled and the lowest empty state are means over any states that are degenerate with them. Those within 0.3 eV can differ, since a flatter band nearby can outweigh that state.", "The rest of the states lies in shells that aren't named, such as most elements' outer s, or in no orbital, as between the atoms. Most metals' empty p shells aren't projected on, so their neighbours' counts and shares take in part of that weight.", "The d shell of U is wide enough to take in part of the neighbours' states, so its weight in the filled states can be too high.", "These states are calculated without spin–orbit coupling, which would split Bi 6p and Tl 6p, and could mix or swap the make-up of the band edges.", "The remaining notes are on the crystal's structure and ground state.", "A partly filled 5f shell has several states in r²SCAN, and a calculation can end in one that is up to 0.1 eV per atom above the lowest, with another gap and another ranking of the magnetic orders.", "The ground state's moments on uranium are the spins alone, without the orbital moments that spin–orbit coupling brings. The real moments on uranium, and their order, may be quite different, or they may vanish.", "r²SCAN puts the filled 5f levels of uranium too high and the empty ones too low, so the real gap may be much wider than r²SCAN's.", "The ground state's two gaps alone don't show whether spin–orbit coupling has inverted the bands.", "With spin–orbit coupling a gap in r²SCAN+rVV10 is usually too narrow, unless the bands are inverted, so it needn't be nearer the real one than the gap without.", "r²SCAN+rVV10 can choose the wrong magnetic order, or give one to a crystal that really has none."], "caution": "The crystal's structure or ground state is in some doubt; see the notes after the results.", "values": {"filled_shells": {"Tl 6s": {"electrons_per_atom": 1.9, "centre_eV": -4.8, "lower_mark_eV": -6.1, "upper_mark_eV": -1.4}, "Tl 6p": {"electrons_per_atom": 0.9, "centre_eV": null, "lower_mark_eV": null, "upper_mark_eV": -2.0}, "Bi 6s": {"electrons_per_atom": 2.0, "centre_eV": -10.49, "lower_mark_eV": -14.0, "upper_mark_eV": -2.9}, "Bi 6p": {"electrons_per_atom": 2.1, "centre_eV": null, "lower_mark_eV": null, "upper_mark_eV": -3.0}, "U 6d": {"electrons_per_atom": 2.4, "centre_eV": null, "lower_mark_eV": null, "upper_mark_eV": -1.6}, "U 5f": {"electrons_per_atom": 2.9, "centre_eV": -0.71, "lower_mark_eV": -2.5, "upper_mark_eV": 0.0}, "S 3p": {"electrons_per_atom": 4.6, "centre_eV": -2.86, "lower_mark_eV": -5.0, "upper_mark_eV": -1.5}}, "shares_within_0.3_eV_of_the_valence_band_top_percent": {"U 5f": 87, "S 3p": 10, "Bi 6p": 2, "Tl 6p": 1, "the rest": 1}, "shares_within_0.3_eV_of_the_conduction_band_bottom_percent": {"U 5f": 76, "S 3p": 14, "Tl 6p": 4, "Bi 6p": 2, "the rest": 3}, "shares_of_the_highest_filled_state_percent": {"U 5f": 82, "S 3p": 13, "Bi 6p": 2, "Tl 6s": 1, "Tl 6p": 1, "the rest": 1}, "shares_of_the_lowest_empty_state_percent": {"U 5f": 60, "S 3p": 15, "Tl 6p": 13, "Bi 6p": 6, "the rest": 5}}, "structure": {"cell": {"a": 7.04, "b": 12.177, "c": 7.763, "beta": 108}, "sites": [["Tl", "4g", 0, 0.1692, 0], ["Bi", "4h", 0, 0.3323, 0.5], ["U", "2c", 0, 0, 0.5], ["S", "4i", 0.2509, 0, 0.2948], ["S", "8j", 0.2311, 0.1614, 0.7047]], "relaxed_in": "r²SCAN+rVV10", "starting_structure": "a calculated one from the Alexandria database"}, "ground_state": {"method": "r²SCAN+rVV10", "program": "our DFT code", "energy_above_hull_meV_per_atom": 28, "magnetic_order": "antiferromagnetic", "kind_of_order_is_decided_in_this_method": false}, "notes_on_the_results": {"notes": ["Part of Tl 6p lies far down, among the s bands, which pull its lower mark down to −13.2 eV, and can pull its centre too, which comes out at −5.06 eV, so neither is given as a value.", "Part of Bi 6p lies far down, among the s bands, which pull its lower mark down to −12.3 eV, and can pull its centre too, which comes out at −4.94 eV, so neither is given as a value.", "Part of U 6d lies far down, among the s bands, which pull its lower mark down to −13.1 eV, and can pull its centre too, which comes out at −5.12 eV, so neither is given as a value.", "The remaining notes are on the crystal's structure and ground state.", "The magnetic order is undecided, since the lowest states are too close to rank with confidence. The spins lie 7.0 Å or more apart and hardly couple, so they would be paramagnetic at all but the lowest temperatures.", "The gap depends on the order: in r²SCAN+rVV10 and on the same k-points, another state, with a net moment of 2.0 μB per formula unit, has a gap that is 0.07 eV narrower."]}, "run_times": {"this_property": ["Our DFT code, r²SCAN+rVV10 single point with density of states (22 atoms, 60 k-points, 360-point k-mesh for the density of states, spin-polarised): 2.2 min on 16 vCPUs (AMD EPYC)."]}}